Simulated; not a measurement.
{"formula": "CaFe4Sb12", "space_group": "Im-3", "property": "the elastic constants, and the bulk, shear and Young's moduli, in a hybrid", "method": {"name": "small strains in a hybrid, starting from the crystal as relaxed in r²SCAN0", "program": "dft", "run_in": "r²SCAN0", "in_general": "The crystal is strained slightly along each independent direction, in the hybrid that relaxed it and its own magnetic order. Each cell's atoms are relaxed on a coarse k-mesh, and r²SCAN's change of stress on a fine one corrects for that, except in a magnetic or correlated insulator, or where a strain nearly closes r²SCAN's gap. The moduli are Hill's means at 0 K. The DFT code relaxes the crystal and each strained cell's atoms, and gives the stresses. Our own scripts combine them and fit the constants.", "caveats": ["Those differ slightly, which adds to the error of any difference between the runs, and can by itself fail a check."]}, "caution": "Some of these results are doubtful; see the notes after them.", "values": {"bulk_modulus_in_GPa": null, "shear_modulus_in_GPa": null, "Young's_modulus_in_GPa": null}, "structure": {"cell": {"a": 9.317}, "sites": [["Ca", "2a", 0, 0, 0], ["Fe", "8c", 0.25, 0.25, 0.25], ["Sb", "24g", 0, 0.1546, 0.342]], "relaxed_in": "r²SCAN0", "starting_structure": "a calculated one from the Materials Project"}, "notes_on_the_results": {"notes": ["There are no reliable elastic constants in r²SCAN0. A strained cell lies 1.9 meV per atom lower than it would if its stress were linear in the strain, so the stresses give no reliable elastic constants. That can happen where a strain lets an open shell's orbitals or spins settle into another state, or where the crystal is near an instability.", "A linear fit to the stresses all the same gives, in GPa, C₁₁ = 154, C₁₂ = 20.7, C₄₄ = 36.8 (atoms relaxed under strains of about 2%). Hill's mean of those gives a bulk modulus of 65.3 GPa and a shear modulus of 46.9 GPa. These numbers may be far off, and don't count as results."]}, "run_times": {"this_calculation": ["r²SCAN relaxation in a fixed cell for the elastic constants, 3 runs (34 atoms, 5×5×5 k-mesh, spin-polarised, 6 steps): 11 to 32 min each on 16 vCPUs (AMD EPYC), summing to 71 min.", "r²SCAN0 relaxation in a fixed cell for the elastic constants, 3 runs (34 atoms, 4 k-points, spin-polarised): from 13 min (4 steps) to 70 min (6 steps) on 32 vCPUs (AMD EPYC), summing to 2.3 h.", "r²SCAN single point for the elastic constants, 3 runs (34 atoms, 4 k-points, spin-polarised): 14 to 37 s each on 4 vCPUs (AMD EPYC), summing to 76 s.", "r²SCAN single point for the elastic constants, 3 runs (34 atoms, 5×5×5 k-mesh, spin-polarised): 33 s to 8.9 min each on 16 vCPUs, summing to 15 min.", "Together these used 98 vCPU-hours."]}}